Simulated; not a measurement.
{"formula": "La6AlSe5", "space_group": "C2/m", "property": "orbital make-up of the electronic states", "method": {"name": "r²SCAN+rVV10, with Löwdin's projections of the states", "program": "our DFT code", "known_error": "In our tests on 61 crystals, our DFT code and VASP agreed within 0.05 eV on a centre and 1 point on a share nine times in ten, but another choice of orbitals often changes a share by 10 to 60% of itself, and typically moves a centre by 0.1 eV, or by 0.3 for an early metal's d and 0.7 for a metal's p."}, "notes": ["Our DFT code projects the states on free atoms' orbitals, made orthogonal by Löwdin's method, and our own script averages over energy, so counts and shares are approximate.", "A shell's centre is the mean energy of the middle 80% of its filled states, over all its element's atoms, and its marks are the means around their 10% and 90% points. Its count includes its share of the bonds, so a formally empty shell has one too.", "Energies are from the Fermi level, and states are counted down to −12 eV, or −17 for La 5d, Al 3p and Se 4p. A shell may have gaps between its marks, so its centre is a mean and needn't be a level. Weight in a distant band can pull a mark far out, and the centre too.", "Densities of states are of both spins, and are converged to about 5%, except beside narrow peaks and in dips. Those at the Fermi level are averaged over about 0.1 eV, so beside a steep edge they take in its tail.", "The rest of the states lies in shells that aren't named, such as most elements' outer s, or in no orbital, as between the atoms. Most metals' empty p shells aren't projected on, so their neighbours' counts and shares take in part of that weight.", "The d shell of La is wide enough to take in part of the neighbours' states, so its weight in the filled states and at the Fermi level can be too high.", "The f shell of La is empty in the free atom, so its count is mixed in from other states, and its weight in the filled states and at the Fermi level depends much on the projection.", "These states are calculated without spin–orbit coupling, which would split Se 4p."], "structure": {"cell": {"a": 7.529, "b": 13.051, "c": 7.525, "beta": 109.5}, "sites": [["La", "4i", 0.2497, 0, 0.7515], ["La", "8j", 0.2507, 0.334, 0.7506], ["Al", "2a", 0, 0, 0], ["Se", "2d", 0, 0.5, 0.5], ["Se", "4g", 0, 0.3333, 0], ["Se", "4h", 0, 0.1665, 0.5]], "relaxed_in": "r²SCAN+rVV10", "starting_structure": "a calculated one from the Alexandria database"}, "values": {"filled_shells": {"La 5d": {"electrons_per_atom": 2.1, "centre_eV": -2.83, "lower_mark_eV": null, "upper_mark_eV": -0.4}, "La 4f": {"electrons_per_atom": 0.2, "centre_eV": -2.19, "lower_mark_eV": -4.4, "upper_mark_eV": -0.1}, "Al 3p": {"electrons_per_atom": 2.2, "centre_eV": -0.84, "lower_mark_eV": -1.9, "upper_mark_eV": -0.4}, "Se 4p": {"electrons_per_atom": 4.5, "centre_eV": -4.21, "lower_mark_eV": -5.0, "upper_mark_eV": -3.6}}, "states_at_the_fermi_level_per_eV_per_atom": 0.46, "mean_states_per_eV_per_atom_in_ranges_from_the_fermi_level": {"−1.5 to 0 eV": 0.5, "−0.3 to 0 eV": 0.42, "0 to 0.3 eV": 0.5, "0 to 1.5 eV": 0.92}, "shares_at_the_fermi_level_percent": {"La 5d": 68, "La 4f": 14, "Al 3p": 7, "Se 4p": 6, "the rest": 5}, "states_at_the_fermi_level_per_eV_per_atom_of_its_element": {"La 5d": 0.63, "La 4f": 0.13, "Al 3p": 0.4, "Se 4p": 0.063}}, "ground_state": {"method": "r²SCAN+rVV10", "program": "our DFT code", "energy_above_hull_meV_per_atom": 33, "magnetic_order": "none"}, "notes_on_the_results": {"notes": ["Part of La 5d lies far down, among the s bands, which pull its lower mark down to −7.9 eV, so that isn't given as a value.", "Within 1.5 eV of the Fermi level the density of states, per eV and atom and averaged over about 0.1 eV, is highest (3.01) at the upper end of that range. Unaveraged, it is under 0.002, as in a gap or a very light band, from about −3.38 to −1.43 eV."]}, "run_times": {"this_property": ["Our DFT code, r²SCAN+rVV10 single point with density of states (12 atoms, 180 k-points, 1,210-point k-mesh for the density of states): 80 s on 16 vCPUs (AMD EPYC)."]}}